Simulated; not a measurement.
{"formula": "Mg2PdO4", "space_group": "Imma", "property": "Seebeck coefficient against doping and temperature", "of": {"carriers": "electrons"}, "method": {"name": "Boltzmann equation at a constant relaxation time, on HSE06's bands with spin–orbit coupling, as our own script fitted them to its levels and r²SCAN's", "program": "The DFT code and BoltzTraP2 26.3.1", "known_error": "In our only tests with gaps over 1 eV in r²SCAN, on three oxides and TiCoSb, whose gaps reach 2.2 eV, it fell short of all 14 measured coefficients, typically by a third."}, "notes": ["BoltzTraP2 interpolated the bands from 257 k-points that symmetry leaves distinct, and misses further points near the edges by about 2 meV.", "Each mass is that of one parabolic band with as many electrons and the same conductivity or Seebeck coefficient.", "The values without an axis are for grains of all orientations side by side.", "While one sign of carrier conducts, the coefficient depends on how the relaxation time changes with energy, and not on its length. The second set of values has scattering in proportion to the density of states, which in doped crystals missed measurements by more, nearly always falling short, and sometimes had the wrong sign.", "Doping only moves the Fermi level in the static crystal's bands, which is crude at 10²¹ per cm³. Phonon drag and polarons are left out, and whether the crystal can be so doped or so heated isn't calculated."], "caution": "Some of these results are doubtful; see the notes after them.", "structure": {"cell": {"a": 5.928, "b": 6.043, "c": 8.519}, "sites": [["Mg", "4c", 0.25, 0.25, 0.25], ["Mg", "4e", 0, 0.25, 0.6425], ["Pd", "4a", 0, 0, 0], ["O", "8h", 0, 0.0194, 0.2355], ["O", "8i", 0.2265, 0.25, 0.0029]], "relaxed_in": "r²SCAN", "starting_structure": "a calculated one, made by putting other elements into a structure from the Materials Project or the Crystallography Open Database and relaxing it with the learned potential PET-OMat"}, "values": {"net_doping_per_cm3": [1e+18, 1e+19, 1e+20, 1e+21], "seebeck_coefficient_microvolt_per_K": {"300 K": [-574, -378, -195, -65], "600 K": [-679, -481, -287, -122], "900 K": [-737, -539, -343, -162]}, "seebeck_coefficient_with_scattering_by_density_of_states_microvolt_per_K": {"300 K": [-501, -306, -136, -25], "600 K": [-607, -409, -219, -63], "900 K": [-666, -468, -273, -99]}, "seebeck_coefficient_by_axis_microvolt_per_K": {"a": {"300 K": [-584, -387, -202, -70], "600 K": [-688, -490, -296, -130], "900 K": [-747, -549, -352, -170]}, "b": {"300 K": [-566, -370, -191, -68], "600 K": [-678, -480, -288, -126], "900 K": [-740, -542, -346, -166]}, "c": {"300 K": [-579, -382, -196, -54], "600 K": [-668, -470, -275, -99], "900 K": [-716, -518, -321, -136]}}, "conductivity_over_relaxation_time_1e18_per_ohm_m_s": {"300 K": [0.038, 0.37, 3.6, 31], "600 K": [0.033, 0.33, 3.2, 28], "900 K": [0.029, 0.29, 2.8, 26]}, "conductivity_over_relaxation_time_by_axis_1e18_per_ohm_m_s": {"a": {"300 K": [0.035, 0.35, 3.4, 31], "600 K": [0.032, 0.32, 3.2, 30], "900 K": [0.03, 0.3, 3.0, 28]}, "b": {"300 K": [0.051, 0.5, 4.6, 39], "600 K": [0.043, 0.42, 4.2, 37], "900 K": [0.037, 0.37, 3.7, 34]}, "c": {"300 K": [0.028, 0.28, 2.7, 22], "600 K": [0.024, 0.24, 2.3, 19], "900 K": [0.019, 0.19, 1.9, 16]}}, "fermi_level_above_the_conduction_band_bottom_eV": {"300 K": [-0.1, -0.04, 0.03, 0.16], "600 K": [-0.27, -0.16, -0.03, 0.14], "900 K": [-0.47, -0.29, -0.11, 0.11]}, "conductivity_mass_in_electron_masses": {"300 K": [0.75, 0.75, 0.78, 0.92], "600 K": [0.86, 0.86, 0.87, 1.0], "900 K": [0.98, 0.98, 0.99, 1.1]}, "seebeck_mass_in_electron_masses": {"300 K": [1.9, 1.9, 2.0, 2.2], "600 K": [2.1, 2.1, 2.1, 2.3], "900 K": [2.2, 2.2, 2.2, 2.3]}, "highest_power_factor_over_relaxation_time_1e10_W_per_m_K2_s": {"300 K": 16, "600 K": 42, "900 K": 67}, "doping_at_that_power_factor_per_cm3": {"300 K": 3e+20, "600 K": 7e+20, "900 K": 1e+21}, "seebeck_coefficient_at_that_power_factor_microvolt_per_K": {"300 K": -124, "600 K": -140, "900 K": -162}, "gap_of_these_bands_eV": 2.47}, "ground_state": {"method": "r²SCAN", "program": "dft", "energy_above_hull_meV_per_atom": 17, "magnetic_order": "none"}, "notes_on_the_results": {"notes": ["The bands are r²SCAN's, corrected by a fit to HSE06's own levels at 38 k-points. Near the edges the fit misses a point that is left out of it by about 5 meV, on average.", "The bands have a gap of 2.47 eV, against a gap of 1.08 eV in r²SCAN with spin–orbit coupling.", "Within 0.3 eV of their bottom, the conduction bands have minima at a point near k = (0.51, 0.44, 0) (4 valleys) and at the zone-boundary point k = (0, 0, 1) (one valley, 0.07 eV higher). Here k is in the reciprocal axes of the conventional cell. Valleys with a barrier of under 15 meV between them count as one.", "The highest power factor is sought among the dopings of 10¹⁷ to 10²¹ per cm³ that give the coefficient the carriers' own sign, and leave the Fermi level within 0.5 eV of the gap. At 900 K it is still rising at one of those limits.", "The remaining notes are on the crystal's structure and ground state.", "The crystal lies 17 meV per atom above another structure of this formula, one built by analogy with a form of Ni₂PdO₄, in space group Cmmm.", "In our tests on compounds of Rh, Ir, Pd, Pt or Au with oxygen or a halogen, so narrow a gap in r²SCAN was typically 45 to 65% narrower than HSE06's, which may itself be too wide."]}, "run_times": {"this_property": ["r²SCAN+SOC single point with band energies, 7 runs (14 atoms, 4×4×4 k-mesh): from 6 s (bands at 4 k-points) to 23 s (bands at 83 k-points) on 16 vCPUs, summing to 90 s.", "Gaussian-process model of a hybrid's correction to the bands, 3 runs: 1 s each on 4 vCPUs (Intel Xeon), summing to 3 s.", "HSE06+SOC single point with band energies, 2 runs (14 atoms, 3×3×3 k-mesh, light settings): 40 s (bands at 12 k-points) and 57 s (bands at 18 k-points) on 16 vCPUs (AMD EPYC).", "BoltzTraP2, band interpolation and Boltzmann transport (14 atoms, 11 bands, 257 irreducible k-points): 6 s on 4 vCPUs (Intel Xeon).", "BoltzTraP2, band interpolation and search for valleys (14 atoms, 11 bands, 257 irreducible k-points): 3 s on 4 vCPUs (Intel Xeon).", "Together these used 51 vCPU-minutes."]}}